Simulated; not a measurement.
{"formula": "Cu2HgSnTe2S2", "space_group": "C2", "property": "dielectric response", "method": {"name": "r²SCAN perturbation theory for the field, and r²SCAN+rVV10 finite displacements for the vibrations, at 0 K", "program": "dft", "known_error": "In our tests against measurements, in r²SCAN, electronic permittivities were typically 5% off (81 crystals)."}, "notes": ["HSE06, or a U, can also open a gap in a crystal that is really a metal, and an insulator's response then doesn't apply to it.", "The remaining notes are on the crystal's structure and ground state.", "The ground state's two gaps alone don't show whether spin–orbit coupling has inverted the bands.", "r²SCAN+rVV10 puts Cu's and Ag's filled d levels too high, so such a compound's gap is typically 0.6 to 1.1 eV too narrow, and can close."], "values": {"static_permittivity": null, "electronic_permittivity": null, "ionic_permittivity": null, "refractive_index": null, "principal_refractive_indices": null, "birefringence": null, "reflectance_below_the_gap": null, "electronic_polarisability_Å3_per_formula_unit": null, "static_permittivity_tensor": null, "electronic_permittivity_tensor": null, "born_charges_e": null, "infrared_active_frequencies_cm-1": null, "permittivity_that_each_adds": null, "other_optical_frequencies_cm-1": null, "highest_polar_longitudinal_frequency_cm-1": null}, "structure": {"cell": {"a": 12.928, "b": 5.87, "c": 5.886, "beta": 116}, "sites": [["Cu", "4c", 0.2498, 0, 0.3033], ["Hg", "2a", 0, 0.4863, 0], ["Sn", "2b", 0, 0.0386, 0.5], ["Te", "4c", 0.1473, 0.763, 0.8891], ["S", "4c", 0.1383, 0.251, 0.3928]], "relaxed_in": "r²SCAN+rVV10", "starting_structure": "a calculated one from the Open Quantum Materials Database"}, "ground_state": {"method": "r²SCAN+rVV10", "program": "dft", "energy_above_hull_meV_per_atom": 53, "magnetic_order": "none"}, "notes_on_the_results": {"notes": ["No permittivity is given. In r²SCAN+rVV10 the crystal has no gap, so it screens a steady field completely.", "The crystal has no gap in r²SCAN+rVV10, and a separate run found one of 0.56 eV in HSE06. Band gap in HSE06, with spin–orbit coupling: 0.47 eV, against 0.56 eV without it."]}}